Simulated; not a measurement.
{"title": "HCl breaking the last Si–Si back bond of (*Si)SiCl₃, on Si(111), with one Cl on each top Si atom (after 2 HCl)", "sort": "cleavage of the last back bond", "process": "chemical etching, by neutral molecules or atoms in a vacuum, with no ions, light or solvent", "equation": "(*Si)SiCl₃ + HCl(g) → *SiH + SiCl₄(g)", "notation": "A star marks an atom that is bound to the rest of the solid, a dot a dangling bond, and (g) one molecule or atom in the gas.", "surface": "Si(111), with one Cl on each top Si atom. The surface had already been through (*Si)₃SiCl + HCl(g) → (*Si)₂SiCl₂ + *SiH. Then came (*Si)₂SiCl₂ + HCl(g) → (*Si)SiCl₃ + *SiH. Each earlier step gave the lowest such product that a search found, whatever its barrier.", "molecules": ["HCl, hydrogen chloride"], "series": [{"series": "A molecule breaks one of a surface atom's bonds (the etchant: HCl; the proton's relay: none; the atom's end groups: Cl₃; the atom's bonds to the solid: 1; the earlier steps: 2 × HCl; the kind of bond: one to the solid)", "what_changes": "the surface and its site", "here": "Si(111), with one Cl on each top Si atom; site 1; (*Si)SiCl₃; bond to *Si (a back bond)"}, {"series": "A molecule breaks one of a surface atom's bonds (the etchant: HCl; the proton's relay: none; the surface: Si(111), with one Cl on each top Si atom; the site: 1; the atom's end groups at first: Cl; the kind of bond: one to the solid; the earlier steps' gas: HCl)", "what_changes": "the number of earlier steps on that atom", "here": "2, (*Si)SiCl₃, bond to *Si (a back bond)"}], "method": {"slab": "The slab was cut from the bulk crystal, with 3 bilayers and an H-capped back. The lowest bilayer and its H are held. For this record DFT relaxed all but the 27 held atoms of the slab's 76 (Si₅₄H₁₁Cl₁₁), in a periodic cell of 11.53 by 11.53 Å at 120° (1.15 nm²) that is 27.5 Å high.", "dft": "Plane-wave PAW DFT in our DFT code, with a cutoff of 510 eV (around which the plane waves fade out), a 2×2 mesh of k-points shifted from Γ by 0.5 and 0.5 of a step, Gaussian smearing of 0.01 eV and a dipole correction. Each gas is one molecule in a box, at the same cutoff. Structures were converged on r²SCAN+rVV10's own forces, to 0.03 eV/Å unless a doubt says otherwise, by our optimiser, in which a learned potential only chooses the next point. Each energy is then a single point with a search for lower electronic states, magnetic ones included. The values in HSE06-D3(BJ), rev-vdW-DF2, RPBE and ωB97M-V are such single points on r²SCAN+rVV10's structures, and not those methods' own minima or saddles. RPBE has no dispersion term, so can put a state that dispersion binds, as it does a large adsorbed molecule, far too high. VASP 6.6.1 repeated r²SCAN+rVV10's single points, with its own PAW datasets and a cutoff of 600 eV.", "search": "Paths were searched with the potential PET-MAD (PET-MAD-S 1.6, learned from r²SCAN without spin), with D3(BJ) added. From 1 choice of reacting atoms it relaxed 284 poses with the bonds half made, tried to climb from 2 of them to saddles, and drove the bonds from 78 other starts, and found 1 path. One of the lowest paths was then tried in DFT. A path, or another reaction altogether, may exist. Beside those counts, a second search from 21 new starts, with another learned potential, offered DFT one further path. The lowest product was also sought by a second search, from new starts.", "zero_point_terms": "They are harmonic, from the vibrations of 10 atoms at and around the reacting bonds, with all the others held.", "warnings": "The optimiser's points go through the program's interface for dynamics, which can warn of a trajectory's energy whenever the search jumps to an unrelated structure. A real change of electronic state at a given structure shows against its single point, and is then listed as a doubt."}, "known_errors": ["Where 17 saddles from the same search were set against experiments, mostly for small molecules on silicon and metals, r²SCAN+rVV10's energy from the gas was off by 0.38 eV on average (70% of their mean size), and too low in 16. Against seven measured activation energies of eliminations from silanes, halodisilanes and germanes in the gas, r²SCAN+rVV10 with zero-point terms was off by 0.18 eV on average (8%), and missed our mark on the changes between like reactions (0.28 eV off, or about 100% of their mean size). On those molecules ωB97M-V (7%) and CCSD(T) (5%) met our marks. The highest step of one atom's removal didn't predict the measured activation energies of eight whole etches of Si and SiO₂, and missed our mark. Three of those, all by halogens or their atoms, had a stage for which no path to a stable product was found, and the other five were off by 0.8 eV on average (about 80%).", "In a random 44 steps with a whole barrier, a harder search from another seed moved that by a mean 0.04 eV (3%), and lowered no highest saddle by over 0.05 eV, but in two it found only a barrier 0.3 or 0.5 eV (5 or 48%) higher. Of eight with a partial or stray path, it lowered one by 1.05 eV (75% of those barriers' mean). Of 11 with no barrier, it gave a saddle in one. ", "Energies are electronic ones, extrapolated to no smearing, with no zero-point, thermal or entropy terms and no spin–orbit coupling. They hold for this slab and coverage, and the slab's size wasn't varied for this case.", "A surface that earlier steps prepared may not be in its lowest form. ", "The earlier steps leave the group in a pit, where its neighbours' new atoms can press on it, and its leaving relieves that strain. "], "doubts": ["Some of these results are doubtful; see the notes after them."], "reacting_bonds": {"mechanism_searched": "The reacting Si atom gains Cl, and the Si atom from which it parts gains H.", "where_the_product's_search_began": "directly", "bonds_to_form": ["Si46–Cl77", "Si43–H78"], "bonds_to_break": ["Cl77–H78", "Si46–Si43"]}, "outcome": "No path for this step was found, so the barrier is unknown. The search ended thus: “The search hadn't ended after 540 DFT calculations.” The product is the lowest that a separate search with the potential found, relaxed by DFT.", "values": [{"quantity": "barrier", "definition": "No path was found.", "eV": null}, {"quantity": "adsorption energy", "definition": "The energy of the adsorbed complex less that of the reactants apart. It's negative where the gas binds, before it reacts. Only places near the reacting sites were searched.", "eV": {"r²SCAN+rVV10": -0.16, "HSE06-D3(BJ)": -0.17, "rev-vdW-DF2": -0.15, "RPBE": 0.06, "ωB97M-V": -0.16, "r²SCAN+rVV10 in VASP": -0.17}, "agreement": "The slab's 4 methods with dispersion agree on the sign, and span 0.02 eV, or 13% of r²SCAN+rVV10's value. RPBE, without dispersion, has the opposite sign to r²SCAN+rVV10.", "zero_point_term_to_add_eV": {"r²SCAN+rVV10": 0.02}}, {"quantity": "reaction energy", "definition": "The energy of the products apart less that of the reactants apart. It's negative where the step releases energy.", "eV": {"r²SCAN+rVV10": -2.83, "HSE06-D3(BJ)": -2.54, "rev-vdW-DF2": -2.61, "RPBE": -4.22, "ωB97M-V": -2.64, "r²SCAN+rVV10 in VASP": -2.82}, "agreement": "The slab's 4 methods with dispersion agree on the sign, and span 0.29 eV, or 10% of r²SCAN+rVV10's value. RPBE, without dispersion, has the same sign as r²SCAN+rVV10.", "zero_point_term_to_add_eV": {"r²SCAN+rVV10": 0.05}}], "states": {"about": "All of these are r²SCAN+rVV10's, unless a key names another method. An atom's number is its place in the cell, and a bonded neighbour is any atom within about 1.3 times the sum of the covalent radii, which at a saddle can be a mere contact. Energies count from the surface before the step, with any arriving gas far away. Stiff vibrations are the harmonic ones above 1300 cm⁻¹, of the atoms around the reacting bonds alone. Bader's charges are left out where their basins were doubtful, and on a slab with covalent bonds between like atoms, where their signs can mislead. Löwdin's are on another scale, and are too positive by the electrons that their orbitals miss, as their mean shows. A slab's gap and edges are those of the whole thin slab at its k-points, surface states and underside included, so they aren't the material's own. Those points omit Γ, so they can overstate even the slab's gap, and serve only to compare states. Where a molecule has no bound empty level, its LUMO is a state of its box. The dipole is the whole cell's, and is positive where its positive end is on top.", "in_order": [{"state": "the surface before the step", "is": "a minimum", "lengths_Å": {"Si46–Si43": 2.5}, "bonded_neighbours_Å": {"Si43": "Si47 2.34, Si52 2.35, Si46 2.50, Si28 2.56", "Si46": "Cl73 2.03, Cl75 2.03, Cl64 2.04, Si43 2.50"}, "loewdin_charges_e": {"Si43": -0.04, "Si46": 0.87, "mean of all atoms": 0.05}, "gap_eV": {"r²SCAN+rVV10": 1.4, "HSE06-D3(BJ)": 1.84}, "band_edges_from_the_vacuum_eV": {"r²SCAN+rVV10": {"highest_filled": -6.06, "lowest_empty": -4.66}, "HSE06-D3(BJ)": {"highest_filled": -6.38, "lowest_empty": -4.55}}, "dipole_e_Å": -0.66}, {"state": "the arriving gas", "is": "a molecule of HCl", "lengths_Å": {"Cl77–H78": 1.28}, "stiff_vibrations_per_cm": [2972], "bonded_neighbours_Å": {"Cl77": "H78 1.28", "H78": "Cl77 1.28"}, "loewdin_charges_e": {"Cl77": -0.19, "H78": 0.28, "mean of all atoms": 0.05}, "homo_lumo_gap_eV": {"r²SCAN+rVV10": 7.77, "HSE06-D3(BJ)": 8.29}}, {"state": "the adsorbed complex", "is": "a minimum off the path, the lowest that was found with the gas whole, which may lie at another site", "energy_eV": -0.16, "lengths_Å": {"Cl77–H78": 1.28, "H78–Cl64": 2.57, "Cl77–Cl71": 3.5}, "stiff_vibrations_per_cm": [2899], "bonded_neighbours_Å": {"Cl64": "Si46 2.05", "Cl71": "Si53 2.05", "Cl77": "H78 1.28", "H78": "Cl77 1.28"}, "loewdin_charges_e": {"Cl64": -0.18, "Cl71": -0.18, "Cl77": -0.19, "H78": 0.25, "mean of all atoms": 0.05}, "gap_eV": {"r²SCAN+rVV10": 1.39, "HSE06-D3(BJ)": 1.83}, "dipole_e_Å": -0.85}, {"state": "the surface after the step", "is": "a minimum", "lengths_Å": {"Si43–H78": 1.47}, "stiff_vibrations_per_cm": [2273], "bonded_neighbours_Å": {"Si43": "H78 1.47, Si52 2.32, Si47 2.32, Si28 2.35", "H78": "Si43 1.47"}, "loewdin_charges_e": {"Si43": 0.1, "H78": -0.05, "mean of all atoms": 0.04}, "gap_eV": {"r²SCAN+rVV10": 1.41, "HSE06-D3(BJ)": 1.85}, "band_edges_from_the_vacuum_eV": {"r²SCAN+rVV10": {"highest_filled": -6.07, "lowest_empty": -4.66}, "HSE06-D3(BJ)": {"highest_filled": -6.41, "lowest_empty": -4.56}}, "dipole_e_Å": -0.69}, {"state": "the leaving gas", "is": "a molecule of SiCl₄", "lengths_Å": {"Si46–Cl77": 2.02}, "bonded_neighbours_Å": {"Si46": "Cl64 2.02, Cl77 2.02, Cl75 2.02, Cl73 2.02", "Cl77": "Si46 2.02"}, "loewdin_charges_e": {"Si46": 1.19, "Cl77": -0.2, "mean of all atoms": 0.08}, "homo_lumo_gap_eV": {"r²SCAN+rVV10": 7.08, "HSE06-D3(BJ)": 7.89}}]}, "structures": {"about": "Positions in Å of the reacting groups and the atoms that hold them, with the vacuum along +z. The minima and saddles are r²SCAN+rVV10's. The slab is periodic in its plane, so two bonded atoms may be printed a cell apart.", "the surface before the step": "Si28 1.98 5.48 11.66; Si43 1.82 5.55 14.22; Si46 2.97 5.03 16.38; Si47 1.82 7.86 14.61; Si52 -0.24 4.45 14.54; Cl64 1.76 4.92 18.01; Cl73 4.25 6.53 16.86; Cl75 4.20 3.43 16.56", "the surface after the step": "Si28 1.92 5.55 11.41; Si43 1.81 5.61 13.76; Si47 1.91 7.79 14.54; Si52 -0.03 4.44 14.54; H78 2.96 4.93 14.38"}, "notes_on_the_results": {"doubts": ["The layer is crowded, with a Cl of the reacting atom 2.85 Å from another atom's, and the energies include that strain or its relief."]}, "run_times": ["search for the lowest product with the learned potential PET-MAD and D3(BJ), 3 runs (74 to 78 atoms): 84 to 148 s each on 16 vCPUs (AMD EPYC, Intel Xeon).", "r²SCAN+rVV10 relaxation in our DFT code, with the learned potential PET-MAD choosing the steps, 12 runs (72 to 78 atoms): 27 to 96 s each on 16 vCPUs (AMD EPYC, Intel Xeon).", "r²SCAN+rVV10 single point in our DFT code, with a search for lower electronic states, 12 runs (72 to 78 atoms): 49 to 144 s each on 16 vCPUs (AMD EPYC, Intel Xeon).", "r²SCAN+rVV10 relaxation of a molecule in our DFT code, with the learned potential PET-MAD choosing the steps, 3 runs (2 to 5 atoms): 11 to 20 s each on 8 vCPUs (AMD EPYC).", "r²SCAN+rVV10 single point of a molecule in our DFT code, with a search for lower electronic states, 3 runs (2 to 5 atoms): 14 to 21 s each on 8 vCPUs (AMD EPYC).", "relaxations with the learned potential PET-MAD and D3(BJ) (76 atoms): 101 s on 8 vCPUs (Intel Xeon).", "search for the step's paths with the learned potential PET-MAD and D3(BJ), 2 runs (78 atoms): 3,859 to 6,163 s each on 16 vCPUs (AMD EPYC, Intel Xeon).", "starts for a second search with the learned potential PET-MAD and D3(BJ), 2 runs (78 atoms): 100 to 192 s each on 8 vCPUs (AMD EPYC, Intel Xeon).", "searches for saddles and their ends with a learned potential, and not DFT, 2 runs (78 atoms): 68 to 153 s each on one shared H100.", "single points on a second search's paths with the learned potential PET-MAD and D3(BJ), 2 runs (78 atoms): 35 to 74 s each on 4 vCPUs (AMD EPYC, Intel Xeon).", "r²SCAN+rVV10 search for saddles and their ends in our DFT code, with the learned potential PET-MAD choosing the steps, 2 runs (78 atoms): 6,560 to 8,349 s each on 16 vCPUs (AMD EPYC, Intel Xeon).", "first guesses at the step's saddles with the learned potential PET-MAD and D3(BJ) (78 atoms): 182 s on 16 vCPUs (AMD EPYC).", "relaxations with a learned potential, and not DFT (73 atoms): 23 s on one shared H100.", "checks of the proposed structures with the learned potential PET-MAD and D3(BJ) (78 atoms): 37 s on 8 vCPUs (AMD EPYC).", "rev-vdW-DF2 single point of a molecule in our DFT code, with a search for lower electronic states, 2 runs (2 to 5 atoms): 8 to 12 s each on 8 vCPUs (AMD EPYC).", "RPBE single point of a molecule in our DFT code, with a search for lower electronic states, 2 runs (2 to 5 atoms): 5 to 7 s each on 8 vCPUs (AMD EPYC).", "HSE06-D3(BJ) single point of a molecule in our DFT code, with a search for lower electronic states, 2 runs (2 to 5 atoms): 11 to 13 s each on 8 vCPUs (AMD EPYC).", "ωB97M-V single point of a molecule in our DFT code, with a search for lower electronic states, 2 runs (2 to 5 atoms): 29 to 57 s each on 8 vCPUs (AMD EPYC).", "rev-vdW-DF2 single point in our DFT code, with a search for lower electronic states, 4 runs (73 to 78 atoms): 33 to 63 s each on 16 vCPUs (AMD EPYC, Intel Xeon).", "RPBE single point in our DFT code, with a search for lower electronic states, 4 runs (73 to 78 atoms): 24 to 34 s each on 16 vCPUs (AMD EPYC).", "HSE06-D3(BJ) single point in our DFT code, with a search for lower electronic states, 3 runs (73 to 78 atoms): 13 s each on one H200.", "ωB97M-V single point in our DFT code, with a search for lower electronic states, 3 runs (73 to 78 atoms): 31 to 35 s each on one H200.", "r²SCAN+rVV10 force constants by finite differences in our DFT code, 4 runs (73 to 78 atoms): 347 to 798 s each on 16 vCPUs (AMD EPYC, Intel Xeon).", "r²SCAN+rVV10 force constants by finite differences in our DFT code, 2 runs (2 to 5 atoms): 21 to 55 s each on 8 vCPUs (AMD EPYC).", "HSE06-D3(BJ) single point in our DFT code, with a search for lower electronic states (78 atoms): 994 s on 16 vCPUs (Intel Xeon).", "ωB97M-V single point in our DFT code, with a search for lower electronic states (78 atoms): 1,101 s on 16 vCPUs (AMD EPYC)."]}